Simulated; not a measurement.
{"formula": "ZnInGaO4", "crystal": "ordered InGaZnO4", "space_group": "R3m", "property": "how much a point defect lowers the lattice thermal conductivity", "of": {"defect": "Fe on Zn's site", "site": "3a (0, 0, -0.0004)", "charge": 2, "unpaired_electrons": 4, "guest's_distance_from_that_site_in_r²SCAN_Å": 0.17, "masses_amu": {"Fe": 55.8, "Zn": 65.4}, "1e20_per_cm3_as_percent_of_the_atoms": 0.12}, "series": ["Defects on Zn's site in ordered InGaZnO4, at a charge of +2, as scatterers of heat", "Fe on Zn's site in ordered InGaZnO4, at each charge, as a scatterer of heat", "Fe on Zn's site in different crystals, at a charge of +2, as a scatterer of heat"], "method": {"programs": "VASP 6.6.1 for the forces, phono3py 4.13 for three-phonon scattering and the Boltzmann equation, FourPhonon 1.3 for four-phonon scattering, and our own scripts for the sum over the three lowest branches, isotope scattering (by Tamura's formula), relaxations, force constants and T-matrix", "steps": ["The defect's spin and starting structure were taken from a separate search of ours in VASP, among several structures.", "It was relaxed in r²SCAN in supercells of 63 and 175 sites, and from r²SCAN's structure in HSE06 and in PBEsol in 63, each at that method's own lattice constants, in a uniform background charge, with its spin held. Its distances and stretching constants are given for the large supercell in r²SCAN, and for the small one in the other two. ", "In each of those, force constants were calculated for the guest and its first neighbours, and for any far-moved or spin-bearing atoms and their neighbours, by moves of ±0.02 Å, with symmetry used for equivalent atoms. In r²SCAN's small supercell that was done for the nearest 15 atoms, out to about the second neighbours, and every method takes the outer ones' part from there. HSE06 and PBEsol take the change from the small supercell to the large one from r²SCAN. Further out, to about 9 Å, the change in the force constants comes from the defect's strain and the pure crystal's third-order constants.", "Each phonon's rate of scattering is the T-matrix's, which holds to all orders for one defect in an endless crystal (after Mingo and others, 2010). It's averaged over the defect's orientations, multiplied by the concentration, and added to the phonon's other rates. A rate that is given for a frequency is a weighted mean over the phonons within about 12% of it, each scaled to it as the fourth power (or within about 20% and as the square, for the pure crystal's). So near a sharp resonance it can be far from the rate at that very frequency. Mass and bonds interfere, so their separate parts don't add up to the whole. A resonance here is a frequency at which one scattering channel's phase shift rises through an odd multiple of π/2, where that channel scatters as strongly as it can. It may be sharp or very broad, and is counted only if the shift goes on by at least 0.1π before it falls back. The shifts are found with the crystal's spectrum smoothed over about 0.2% of its highest frequency, so a resonance that needs a sharper feature of that spectrum, such as a flat band's edge, isn't counted. In 200 tests on coarser grids of frequencies and wavevectors, 96% gave the same result within 3%. In the others the lowest resonance moved by up to 60%, or was found on only one grid.", "The pure crystal was relaxed in each method, at 0 K and with no thermal expansion. HSE06's was relaxed in r²SCAN with the hybrid's change in the forces and stress added, as found in a supercell of 63 atoms.", "Its harmonic force constants come from moving each atom by ±0.02 Å, in r²SCAN in a supercell of 224 atoms. HSE06's and PBEsol's are those, plus the method's own difference from r²SCAN in 63 atoms. Each supercell has one k-point, away from Γ, and a cutoff of 420 eV. The dipoles' long-range part has VASP's Born charges in PBEsol, and the electronic permittivity in r²SCAN from our DFT code. It's multiplied by 1.07 in HSE06 and 0.89 in PBEsol, as fitted to their distant force constants.", "Its third- and fourth-order constants were fitted to the forces in small, randomly shaken supercells, in r²SCAN and in PBEsol. HSE06 has no fit of its own. It takes r²SCAN's, with the third order multiplied by 0.97, the ratio of the two methods' cubic forces in one shaken supercell.", "The conductivity is the lattice's alone, with three-phonon, four-phonon and natural isotope scattering, and is a mean over directions unless one is named. Relaxation times were summed over a mesh of 4,761 wavevectors, except in the three lowest branches, which our own script summed over 6,000 distinct ones that crowd towards Γ. There the three- and four-phonon rates are interpolated, with the three-phonon ones near Γ calculated on meshes two and four times as fine. For longer waves than were calculated, both are taken to fall as the square of the frequency. What the full solution of the Boltzmann equation adds to the relaxation times' result was taken from a mesh of 729 wavevectors, and the tunnelling between branches was added."], "known_error": "This method missed our pass mark against measurements at 300 K. For 11 impurities that give few free carriers, r²SCAN's added thermal resistivity is typically off by a factor of 1.6, either way, where the mark was 1.5. The worst three are off by 2.5 to 3, and the conductivity itself typically by 22%. Of 21 pairs of their samples that differ clearly, 15 are in the right order. A twelfth impurity gave no result. No oxide is in that check. It's much worse for dopants that give free carriers. For five in Si, 3C-SiC and GaN, the measured added resistivity is typically four times r²SCAN's, and can be far more, probably because the carriers' own scattering is left out. So these values aren't those of a crystal with that many free carriers. The change in the force constants is cut off beyond the nearest atoms, in every method alike. Against r²SCAN's own forces for a frozen sound wave, on ten dopants, that put the bonds' part of the scattering off by about 10% in the middle of the acoustic band, and by a typical factor of 1.5 (2.7 at worst) at the lowest frequencies tested, either way. Against published calculations of 12 defects, r²SCAN's added resistivity is within 40% for nine. For three shallow dopants it's about two to four times smaller than theirs, which we haven't explained."}, "results": {"r²SCAN": {"mean_conductivity_at_300_K_without_free_carriers_W_per_m_K": {"pure": 24.6, "1e17 per cm³": 24.6, "1e18 per cm³": 24.6, "1e19 per cm³": 24.1, "1e20 per cm³": 20.9, "1e21 per cm³": 12.9}, "defects_per_cm3_that_lower_it_by": {"a tenth": 5.6e+19, "half": "over 1e21"}, "with_1e20_defects_per_cm3": {"fall_at_300_K_percent": 15, "added_thermal_resistivity_at_300_K_m_K_per_kW": 7.3, "conductivity_at_300_K_with_part_of_the_scattering_W_per_m_K": {"the change of mass alone": 24.5, "the change of the bonds alone": 20.9}, "other_conductivities_W_per_m_K": {"across c, at 300 K": {"pure": 27.8, "with_defects": 23.2}, "along c, at 300 K": {"pure": 18.2, "with_defects": 16.4}, "at 200 K": {"pure": 43.5, "with_defects": 33.9}, "at 400 K": {"pure": 17.2, "with_defects": 15.2}, "at 600 K": {"pure": 10.6, "with_defects": 9.8}, "with boundaries that limit free paths to 20 nm, at 300 K": {"pure": 5.76, "with_defects": 5.04}, "with boundaries that limit free paths to 100 nm, at 300 K": {"pure": 10.4, "with_defects": 8.53}, "with boundaries that limit free paths to 1000 nm, at 300 K": {"pure": 17.0, "with_defects": 13.7}}, "below_which_half_of_the_heat_is_carried_by_relaxation_times_at_300_K": {"frequency_THz": {"pure": 1.7}, "free_path_nm": {"pure": 180}}, "mean_scattering_rates_of_phonons_at_300_K_per_ns": {"0.5 THz": {"by_the_defects": 0.022, "by_their_mass_alone": 0.00011, "by_their_bonds_alone": 0.022, "in_the_pure_crystal": 1.8}, "1 THz": {"by_the_defects": 0.39, "by_their_mass_alone": 0.002, "by_their_bonds_alone": 0.39, "in_the_pure_crystal": 8.0}, "1.5 THz": {"by_the_defects": 2.8, "by_their_mass_alone": 0.012, "by_their_bonds_alone": 2.8, "in_the_pure_crystal": 21}, "2 THz": {"by_the_defects": 31, "by_their_mass_alone": 0.047, "by_their_bonds_alone": 31, "in_the_pure_crystal": 37}, "3 THz": {"by_the_defects": 52, "by_their_mass_alone": 0.6, "by_their_bonds_alone": 52, "in_the_pure_crystal": 130}, "4 THz": {"by_the_defects": 49, "by_their_mass_alone": 2.3, "by_their_bonds_alone": 49, "in_the_pure_crystal": 170}}}, "lowest_resonance": {"frequency_THz": 2.2}, "the_guest's_neighbours": [{"to": "1 O", "distance_Å": 1.8, "stretching_constant_eV_per_Å2": 13.0}, {"to": "3 O", "distance_Å": 1.89, "stretching_constant_eV_per_Å2": 7.5}, {"to": "1 O", "distance_Å": 2.07, "stretching_constant_eV_per_Å2": 1.8}], "Zn's_neighbours_in_the_pure_crystal": [{"to": "1 O", "distance_Å": 1.97, "stretching_constant_eV_per_Å2": 5.5}, {"to": "3 O", "distance_Å": 2.0, "stretching_constant_eV_per_Å2": 4.9}, {"to": "1 O", "distance_Å": 2.52, "stretching_constant_eV_per_Å2": -0.7}], "principal_stiffnesses_against_moving_that_atom_alone_eV_per_Å2": {"Fe": [20.4, 20.4, 27.9], "Zn in the pure crystal": [10.4, 10.4, 11.0]}}, "HSE06": {"mean_conductivity_at_300_K_without_free_carriers_W_per_m_K": {"pure": 25.5, "1e17 per cm³": 25.5, "1e18 per cm³": 25.4, "1e19 per cm³": 24.8, "1e20 per cm³": 21.1, "1e21 per cm³": 12.8}, "defects_per_cm3_that_lower_it_by": {"a tenth": 4.7e+19, "half": "over 1e21"}, "with_1e20_defects_per_cm3": {"fall_at_300_K_percent": 17, "added_thermal_resistivity_at_300_K_m_K_per_kW": 8.1, "conductivity_at_300_K_with_part_of_the_scattering_W_per_m_K": {"the change of mass alone": 25.4, "the change of the bonds alone": 21.1}, "other_conductivities_W_per_m_K": {"across c, at 300 K": {"pure": 28.7, "with_defects": 23.3}, "along c, at 300 K": {"pure": 19.1, "with_defects": 16.8}, "at 200 K": {"pure": 44.8, "with_defects": 33.8}, "at 400 K": {"pure": 17.8, "with_defects": 15.4}, "at 600 K": {"pure": 11.0, "with_defects": 10.0}, "with boundaries that limit free paths to 20 nm, at 300 K": {"pure": 5.88, "with_defects": 5.03}, "with boundaries that limit free paths to 100 nm, at 300 K": {"pure": 10.7, "with_defects": 8.49}, "with boundaries that limit free paths to 1000 nm, at 300 K": {"pure": 17.4, "with_defects": 13.6}}, "below_which_half_of_the_heat_is_carried_by_relaxation_times_at_300_K": {"frequency_THz": {"pure": 1.7}, "free_path_nm": {"pure": 180}}, "mean_scattering_rates_of_phonons_at_300_K_per_ns": {"0.5 THz": {"by_the_defects": 0.023, "by_their_mass_alone": 0.00011, "by_their_bonds_alone": 0.023, "in_the_pure_crystal": 1.7}, "1 THz": {"by_the_defects": 0.42, "by_their_mass_alone": 0.0018, "by_their_bonds_alone": 0.42, "in_the_pure_crystal": 8.2}, "1.5 THz": {"by_the_defects": 2.9, "by_their_mass_alone": 0.011, "by_their_bonds_alone": 2.9, "in_the_pure_crystal": 20}, "2 THz": {"by_the_defects": 16, "by_their_mass_alone": 0.04, "by_their_bonds_alone": 16, "in_the_pure_crystal": 35}, "3 THz": {"by_the_defects": 58, "by_their_mass_alone": 0.46, "by_their_bonds_alone": 58, "in_the_pure_crystal": 120}, "4 THz": {"by_the_defects": 57, "by_their_mass_alone": 2.3, "by_their_bonds_alone": 59, "in_the_pure_crystal": 170}}}, "lowest_resonance": {"frequency_THz": 2.4}, "the_guest's_neighbours": [{"to": "1 O", "distance_Å": 1.79, "stretching_constant_eV_per_Å2": 11.1}, {"to": "2 O", "distance_Å": 1.88, "stretching_constant_eV_per_Å2": 8.0}, {"to": "1 O", "distance_Å": 1.89, "stretching_constant_eV_per_Å2": 7.1}, {"to": "1 O", "distance_Å": 2.07, "stretching_constant_eV_per_Å2": 2.0}], "Zn's_neighbours_in_the_pure_crystal": [{"to": "1 O", "distance_Å": 1.98, "stretching_constant_eV_per_Å2": 5.2}, {"to": "3 O", "distance_Å": 2.0, "stretching_constant_eV_per_Å2": 4.9}, {"to": "1 O", "distance_Å": 2.54, "stretching_constant_eV_per_Å2": -0.8}], "principal_stiffnesses_against_moving_that_atom_alone_eV_per_Å2": {"Fe": [21.8, 22.1, 27.7], "Zn in the pure crystal": [10.7, 10.7, 10.9]}}, "PBEsol": {"mean_conductivity_at_300_K_without_free_carriers_W_per_m_K": {"pure": 23.3, "1e17 per cm³": 23.3, "1e18 per cm³": 23.2, "1e19 per cm³": 22.6, "1e20 per cm³": 19.3, "1e21 per cm³": 11.8}, "defects_per_cm3_that_lower_it_by": {"a tenth": 4.5e+19, "half": "over 1e21"}, "with_1e20_defects_per_cm3": {"fall_at_300_K_percent": 17, "added_thermal_resistivity_at_300_K_m_K_per_kW": 8.9, "conductivity_at_300_K_with_part_of_the_scattering_W_per_m_K": {"the change of mass alone": 23.2, "the change of the bonds alone": 19.3}, "other_conductivities_W_per_m_K": {"across c, at 300 K": {"pure": 26.2, "with_defects": 21.3}, "along c, at 300 K": {"pure": 17.5, "with_defects": 15.4}, "at 200 K": {"pure": 41.0, "with_defects": 31.1}, "at 400 K": {"pure": 16.3, "with_defects": 14.1}, "at 600 K": {"pure": 10.2, "with_defects": 9.26}, "with boundaries that limit free paths to 20 nm, at 300 K": {"pure": 5.48, "with_defects": 4.74}, "with boundaries that limit free paths to 100 nm, at 300 K": {"pure": 9.81, "with_defects": 7.89}, "with boundaries that limit free paths to 1000 nm, at 300 K": {"pure": 16.0, "with_defects": 12.6}}, "below_which_half_of_the_heat_is_carried_by_relaxation_times_at_300_K": {"frequency_THz": {"pure": 1.6}, "free_path_nm": {"pure": 190}}, "mean_scattering_rates_of_phonons_at_300_K_per_ns": {"0.5 THz": {"by_the_defects": 0.027, "by_their_mass_alone": 0.00012, "by_their_bonds_alone": 0.027}, "1 THz": {"by_the_defects": 0.5, "by_their_mass_alone": 0.0022, "by_their_bonds_alone": 0.5, "in_the_pure_crystal": 8.4}, "1.5 THz": {"by_the_defects": 4.5, "by_their_mass_alone": 0.013, "by_their_bonds_alone": 4.5, "in_the_pure_crystal": 22}, "2 THz": {"by_the_defects": 110, "by_their_mass_alone": 0.055, "by_their_bonds_alone": 110, "in_the_pure_crystal": 40}, "3 THz": {"by_the_defects": 42, "by_their_mass_alone": 0.82, "by_their_bonds_alone": 45, "in_the_pure_crystal": 120}, "4 THz": {"by_the_defects": 56, "by_their_mass_alone": 3.0, "by_their_bonds_alone": 57, "in_the_pure_crystal": 190}}}, "lowest_resonance": {"frequency_THz": 2.0}, "the_guest's_neighbours": [{"to": "1 O", "distance_Å": 1.79, "stretching_constant_eV_per_Å2": 12.9}, {"to": "2 O", "distance_Å": 1.88, "stretching_constant_eV_per_Å2": 6.7}, {"to": "1 O"}, {"to": "1 O", "distance_Å": 2.06, "stretching_constant_eV_per_Å2": 1.8}], "Zn's_neighbours_in_the_pure_crystal": [{"to": "1 O", "distance_Å": 1.97, "stretching_constant_eV_per_Å2": 5.4}, {"to": "3 O", "distance_Å": 2.0, "stretching_constant_eV_per_Å2": 4.7}, {"to": "1 O", "distance_Å": 2.52, "stretching_constant_eV_per_Å2": -0.7}], "principal_stiffnesses_against_moving_that_atom_alone_eV_per_Å2": {"Fe": [18.1, 18.2, 28.5], "Zn in the pure crystal": [10.0, 10.0, 10.5]}}}, "structure": {"host": {"cell_in_Å": {"r²SCAN": {"a": 3.317, "c": 25.809}, "HSE06": {"a": 3.313, "c": 25.837}, "PBEsol": {"a": 3.317, "c": 25.791}}, "sites_in_r²SCAN": [["Zn", "3a", 0.0, 0.0, -0.0004], ["In", "3a", 0.0, 0.0, 0.2153], ["Ga", "3a", 0.0, 0.0, 0.4313], ["O", "3a", 0.0, 0.0, 0.0973], ["O", "3a", 0.0, 0.0, 0.3548], ["O", "3a", 0.0, 0.0, 0.507], ["O", "3a", 0.0, 0.0, 0.9232]], "starting_structure": "a calculated one from the Materials Project"}, "the_guest's_place_in_r²SCAN_as_fractions_of_the_cell": [0.0, 0.0, 0.006], "nearby_atoms_in_r²SCAN_in_Å_from_the_guest_with_x_along_a_and_y_in_the_plane_of_a_and_b": [["Fe", 0.0, 0.0, 0.0], ["O", 0.0, 0.0, -1.8], ["O", -1.61, -0.93, 0.32], ["O", 0.0, 1.86, 0.32], ["O", 1.61, -0.93, 0.32], ["O", 0.0, 0.0, 2.07], ["Ga", -1.69, -0.98, 2.41], ["Ga", 0.0, 1.95, 2.41], ["Ga", 1.69, -0.98, 2.41], ["Zn", 1.67, -2.93, -0.18], ["Zn", 1.7, 2.92, -0.18], ["Zn", -1.7, 2.92, -0.18], ["Zn", 3.38, 0.02, -0.18], ["Zn", -3.38, 0.02, -0.18], ["Zn", -1.67, -2.93, -0.18]]}, "notes": {"on all the methods": ["These values are for this defect alone, spread at random, with no clusters or precipitates. The higher concentrations may be far more than the crystal can dissolve.", "A charged defect comes with free carriers or with other defects that balance its charge, and their own scattering is left out, as is any heat that carriers conduct. For a shallow dopant, the free carriers can scatter more than the dopant does.", "The charge's pull on the ions is included only within the supercell. In 16 tests in r²SCAN, carrying it on to 11 Å by Coulomb's law typically raised the added resistivity by about 10% (from −4 to +21%), so it's probably a little low here, unless other charges screen that pull. The rates at the lowest frequencies typically rose by half, and at most nearly threefold, while some others fell. In 56 more tests it moved the lowest resonance by over 10% in about a tenth, and at most by a factor of two.", "Scattering by the defect's spin, or by its hopping between equivalent distortions, is left out.", "In r²SCAN the defect has less symmetry in the small supercell than in the large one. So where HSE06 and PBEsol split neighbours or stiffnesses that are alike in r²SCAN, that's probably their small supercell's doing.", "Spin–orbit coupling is left out.", "In r²SCAN, the added resistivity at 1e20 per cm³ changes by 0.2% without the finest mesh of wavevectors, by relaxation times, and by 5.2% if the second neighbours' own force constants come from the strain alone.", "The real material's atoms are disordered, which scatters phonons strongly. This ordered model conducts much better, so a defect lowers its conductivity by a larger share.", "The pure crystal's own force constants and scattering rates were calculated once beforehand, in 1,491 core-hours, which the runs below leave out.", "VASP prints its BRMIX warning once in a charged cell's first, rough run, since that starts from neutral atoms' density. That one is harmless."]}, "run_times": ["r²SCAN relaxation in VASP, 2 runs (63 atoms): 465 to 1,619 s each on 16 vCPUs (AMD EPYC).", "r²SCAN force constants in VASP, 5 runs (63 atoms): 1,963 to 3,988 s each on 16 vCPUs (AMD EPYC, Intel Xeon).", "the change in the force constants, and the supercell's stability, 4 runs: 1 to 3 s each on 4 vCPUs (AMD EPYC, Intel Xeon).", "r²SCAN relaxation in VASP, 2 runs (175 atoms): 2,967 to 3,677 s each on 32 vCPUs (AMD EPYC, Intel Xeon).", "r²SCAN force constants in VASP, 4 runs (175 atoms): 5,826 to 6,438 s each on 32 vCPUs (AMD EPYC, Intel Xeon).", "the change in the force constants, matched between the supercells, 3 runs: 2 s each on 4 vCPUs (AMD EPYC, Intel Xeon).", "the T-matrix, and the Boltzmann equation in phono3py, 3 runs: 204 to 372 s each on 16 vCPUs (AMD EPYC, Intel Xeon).", "the scattering's phase shifts, for any resonances, 3 runs: 62 to 88 s each on 16 vCPUs (AMD EPYC, Intel Xeon).", "HSE06 relaxation in VASP (63 atoms): 1,656 s on 32 vCPUs (Intel Xeon).", "HSE06 single point, with the orbitals' phases, in VASP (63 atoms): 572 s on 32 vCPUs (AMD EPYC).", "HSE06 force constants in VASP, 7 runs (63 atoms): 2,436 to 2,960 s each on 32 vCPUs (AMD EPYC, Intel Xeon).", "PBEsol relaxation in VASP (63 atoms): 389 s on 16 vCPUs (AMD EPYC).", "PBEsol force constants in VASP (63 atoms): 2,956 s on 16 vCPUs (AMD EPYC)."]}